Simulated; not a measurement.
{"step": "Al(dmap)I* → Al(dmap)* + I*", "abbreviations": {"dmap": "1-dimethylamino-2-propoxide, C5H12NO"}, "face": "Ni₂Al₃(10-11)", "about": "Part of a network of reactions for the thermal atomic layer deposition of Ni2Al3 on itself. The slab was cut from the crystal at rev-vdW-DF2's lattice (a = 4.023, c = 4.895 Å), and is 8.5 Å thick, with its lowest 56% of atoms held and Al outermost. In rev-vdW-DF2 it had the lowest surface energy of 27 endings of 9 low-index faces that aren't polar, each in its smallest cell, at chemical potentials midway between those of the film's equilibria with its two neighbouring solids. In rev-vdW-DF2's tests of this slab with Cl, CO and an adatom, a finer k-mesh than the energies' moved an energy of adsorption by up to 0.01 eV (0.9%), a wider cell (where the site was the same) by 0.01 eV (0.9%), and more held layers by 0.04 eV (2.9%), where the percentages are of those energies' mean size.", "method": "Plane-wave PAW DFT in our DFT code. rev-vdW-DF2 made the structures and vibrations, from starts that learned potentials proposed, and r²SCAN+rVV10, optB88-vdW and RPBE are single points on those structures. optB88-vdW is close kin to rev-vdW-DF2, so their agreement shows little, and RPBE has no dispersion, so it binds large fragments too weakly. A star marks what is adsorbed. Each fragment is alone in its cell on a clean face, where a film that grows is crowded and rough. Energies are electronic, with no zero-point energy unless they say so. The slab is Al60Ni30, with its lowest 50 atoms held, in a cell of 1.21 nm² by 27.5 Å, with a dipole correction. Its k-mesh is 2×2 shifted for structures and 3×3 for energies, which are extrapolated from a Gaussian smearing of 0.2 eV. Each energy had a search for lower electronic states. rev-vdW-DF2's also tested for a magnet, and the other methods have spin only where it found one. Wavenumbers are with the slab held still, so by the reduced mass the stretch of a bond to one of its atoms is too low, by up to about half where that atom is much the lighter. Reactants and products are each at their lowest found, and apart, from runs that aren't among those timed here. Atoms count as bonded within 1.22 times the sum of their covalent radii plus 0.1 Å, and hollows of different stacking aren't told apart.", "search": "The learned potential PET-MAD began 18 scans and 40 guesses with the bonds half made, and refined the lowest, which it also tried at 24 other places. Another learned potential climbed from 32 copies of the lowest tops. DFT tried 5 of the lowest paths, and a lower one may exist. Moves between sites and conformers are taken to be faster than the step. One calculator jumped between all these structures, which is the likely cause of any warning on its trajectory's energy.", "known_errors": ["Against 15 barriers of small molecules on Ru, Rh, Ir and NiAl, derived from measurements (three are those of functionals that match molecular beams, one of them RPBE), the mean absolute error was 0.41 eV (46% of the mean size) in rev-vdW-DF2, 0.50 (55%) in r²SCAN+rVV10, 0.35 (39%) in optB88-vdW and 0.16 (18%) in RPBE. On average rev-vdW-DF2 put the 7 from the gas 0.56 eV (77%) too low, the 5 splittings on the surface 0.29 eV (31%) too low and the 3 recombinations 0.28 eV (22%) too high. In rev-vdW-DF2, 29 differences between them of over 0.2 eV (0.87 on average) were 58% off, and 86% had the right sign. So rev-vdW-DF2 missed our pass mark (0.2 eV and 25%, with differences under 50% off and 85% right in sign). RPBE met it. Trends between faces are barely tested. No measured case had a halogen, a precursor or a large ligand, or was on Mo or a silicide.", "In all 26 whole reactions that were checked against tabulated enthalpies (of metal halides, carbonyls and RuO₄), all four methods put the way from the gaseous precursor to the film too far uphill, by a mean 1.6 to 1.9 eV a molecule (47% to 57% of the mean size). Their spread doesn't show this error, and how it's shared among the steps is unknown.", "A random 162 steps were searched again on PET-MAD alone, about three times as hard and from another seed. In rev-vdW-DF2 its top was over 0.1 eV lower (about 14% of a typical barrier) in 24, and that much higher in 11. Only 10 of the lower ones were converged saddles that lead to the products, and those were at most 0.5 eV lower.", "As a test of the program alone, VASP made r²SCAN+rVV10 single points on the same structures for 1099 steps of smaller fragments without spin. Its barriers differed from our DFT code's by a mean 0.004 eV (0.6% of their mean size), and by at most 0.03."], "outcome": "The top is a saddle that was converged on DFT's forces, with a negative curvature along its mode. DFT relaxations from its two sides gave the structures before and after it. Those could stop at 0.05 eV/Å, so either may be a shelf and no true minimum.", "top_above_the_reactants_eV": {"rev-vdW-DF2": 0.26, "r²SCAN+rVV10": 0.3, "optB88-vdW": 0.27, "RPBE": 0.26, "range": "0.04 eV, 15% of their mean size (0.04 eV without RPBE)"}, "reaction_energy_eV": {"rev-vdW-DF2": -0.08, "r²SCAN+rVV10": -0.08, "optB88-vdW": -0.03, "RPBE": -0.23, "range": "0.20 eV, 190% of their mean size (0.05 eV without RPBE)", "signs": "too near zero to tell"}, "rates": {"about": "By transition-state theory, at kT/h over the highest in free energy of the top and the two sides, with no tunnelling, diffusion or count of equivalent paths. Where two fragments meet, a constant is per site, and is to be multiplied by both coverages. The adsorbate's atoms vibrate harmonically on a rigid slab, with imaginary modes and those under 50 cm⁻¹ raised to that, which understates the entropy of what is loosely bound.", "°C": [200, 300, 400], "forward": {"rev-vdW-DF2_zero_point_change_to_the_top_eV": -0.01, "rev-vdW-DF2_prefactor_over_the_top_at_300_°C_per_s": "4.0e+12", "log10_rate_constant_per_s": {"rev-vdW-DF2": [9.9, 10.4, 10.7], "r²SCAN+rVV10": [9.5, 10.1, 10.5], "optB88-vdW": [9.8, 10.3, 10.7], "RPBE": [10.0, 10.4, 10.8], "range": [0.5, 0.3, 0.3], "range_without_RPBE": [0.4, 0.3, 0.2]}}, "backward": {"rev-vdW-DF2_zero_point_change_to_the_top_eV": 0.0, "rev-vdW-DF2_prefactor_over_the_top_at_300_°C_per_s": "2.3e+12", "log10_rate_constant_per_s": {"rev-vdW-DF2": [8.7, 9.3, 9.8], "r²SCAN+rVV10": [8.3, 9.0, 9.5], "optB88-vdW": [9.0, 9.6, 10.0], "RPBE": [7.1, 8.0, 8.7], "range": [1.9, 1.6, 1.3], "range_without_RPBE": [0.7, 0.6, 0.5]}}}, "in_rev-vdW-DF2": {"apart": {"Al(dmap)I*": "Al to 2 Al; O to 1 Al; I to 1 Al", "Al(dmap)*": "Al to 3 Al; O to 1 Al", "I*": "I to 2 Al"}, "along_the_path": {"before": {"eV_against_the_top_on_the_structures_mesh": -0.26, "parting_Al1–I21_Å": 2.67, "bonded": "Al to 2 Al; O to 1 Al; I to 1 Al"}, "top": {"eV_against_the_top_on_the_structures_mesh": 0.0, "parting_Al1–I21_Å": 3.19, "bonded": "Al to 3 Al; O to 1 Al; I to 1 Al"}, "after": {"eV_against_the_top_on_the_structures_mesh": -0.35, "parting_Al1–I21_Å": 4.77, "bonded": "Al to 4 Al; O to 1 Al; I to 1 Al"}}, "at_the_top": {"bonds_to_the_slab_Å": {"Al1–Al(s)": [2.46, 3.01, 3.03], "O8–Al(s)": [1.94], "I21–Al(s)": [2.82]}, "own_bonds_Å": {"C2–C6": 1.52, "Al1–O8": 1.85, "C6–O8": 1.45, "C6–C9": 1.53, "Al1–N12": 2.06, "C9–N12": 1.49, "N12–C13": 1.49, "N12–C17": 1.48, "Al1–I21": 3.19}, "bader_charge_e": -0.94, "bader_charges_e": {"Al1": 0.83, "C2": 0.01, "C6": 0.47, "O8": -1.45, "C9": 0.28, "N12": -1.14, "C13": 0.27, "C17": 0.29, "I21": -0.74}, "work_function_eV": {"clean": 3.87, "with_it": 2.62}, "largest_move_of_a_slab_atom_Å": 0.32, "wavenumbers_cm-1": "91i 33 35 49 66 73 88 123 149 152 180 207 227 244 253 302 304 367 407 417 485 493 531 613 813 835 900 918 980 1000 1044 1068 1081 1109 1166 1170 1228 1263 1294 1318 1354 1361 1391 1410 1421 1424 1429 1434 1440 1452 1452 2883 2917 2923 2929 2932 2991 3003 3009 3009 3013 3035 3036", "structure_Å": "Al1 0.00 0.00 2.08; C2 -0.33 -3.78 3.51; H3 0.00 -4.23 4.46; H4 -0.21 -4.53 2.71; H5 -1.40 -3.53 3.58; C6 0.48 -2.54 3.21; H7 1.54 -2.81 3.04; O8 0.01 -1.85 2.03; C9 0.34 -1.54 4.37; H10 -0.73 -1.46 4.63; H11 0.91 -1.89 5.26; N12 0.80 -0.18 3.97; C13 2.28 -0.11 3.92; H14 2.59 0.88 3.56; H15 2.68 -0.86 3.23; H16 2.69 -0.28 4.94; C17 0.28 0.86 4.90; H18 0.59 1.85 4.52; H19 -0.81 0.81 4.93; H20 0.70 0.71 5.91; I21 -3.08 0.04 2.94; Al(s) 2.00 1.15 0.14; Al(s) -0.16 -2.35 0.17; Al(s) -0.66 0.85 -0.14; Al(s) -3.51 -0.23 0.17"}}, "run_times": ["a search for a fragment's poses with the learned potential PET-MAD (111 atoms): 1,032 s on 16 vCPUs (Intel Xeon).", "a search for a step's saddles with the learned potential PET-MAD (111 atoms): 865 s on 16 vCPUs (AMD EPYC).", "rev-vdW-DF2 search for a saddle and its ends in our DFT code, with the learned potential PET-MAD choosing the steps, 2 runs (111 atoms): 596 to 2,767 s each on 16 vCPUs (AMD EPYC, Intel Xeon).", "rev-vdW-DF2 relaxation of a slab in our DFT code (90 atoms): 31 s on 16 vCPUs (AMD EPYC).", "rev-vdW-DF2 single point on a slab in our DFT code, with a search for lower electronic states, 3 runs (90 to 111 atoms): 22 to 1,018 s each on 16 vCPUs (AMD EPYC, Intel Xeon).", "r²SCAN+rVV10 single point on a slab in our DFT code, with a search for lower electronic states, 2 runs (90 to 111 atoms): 154 to 209 s each on 16 vCPUs (AMD EPYC, Intel Xeon).", "optB88-vdW single point on a slab in our DFT code, with a search for lower electronic states, 2 runs (90 to 111 atoms): 85 to 123 s each on 16 vCPUs (AMD EPYC, Intel Xeon).", "RPBE single point on a slab in our DFT code, with a search for lower electronic states, 2 runs (90 to 111 atoms): 38 to 205 s each on 16 vCPUs (AMD EPYC, Intel Xeon).", "searches for saddles and their ends with a learned potential, and not DFT (111 atoms): 25 s on one shared H100.", "rev-vdW-DF2 force constants of an adsorbate by finite differences in our DFT code, 4 runs (111 atoms): 718 to 1,065 s each on 16 vCPUs (AMD EPYC, Intel Xeon)."]}